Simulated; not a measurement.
{"formula": "Mg3Cd", "space_group": "P6_3/mmc", "property": "sound speeds, the Debye temperature, and rough estimates of the thermal conductivity", "method": {"name": "Christoffel's equation for sound, starting from the crystal as relaxed in PBEsol", "program": "dft", "run_in": "PBEsol", "by_quantity": ["Debye temperature, longitudinal speed of sound, transverse speed of sound: PBEsol, from the elastic constants"], "in_general": "The elastic constants, from strained cells in the ground state's own method, give the speeds and the Debye temperature. Cahill's model gives the conductivity of a glass, and Slack's formula a rough one for the crystal, with no scattering calculated and the anharmonicity guessed from Poisson's ratio. In our test on 51 measured crystals, with r²SCAN's elastic constants, Slack's was typically off by a factor of 2.6, either way. The ground state's own program gives the stresses. Our own scripts fit the elastic constants to them, and apply the published formulas."}, "structure": {"cell": {"a": 6.274, "c": 4.962}, "sites": [["Mg", "6h", 0.8312, 0.6624, 0.25], ["Cd", "2c", "1/3", "2/3", 0.25]], "relaxed_in": "PBEsol", "starting_structure": "a calculated one from the Materials Project"}, "values": {"longitudinal_sound_speed_of_a_polycrystal_in_km/s": 4.51, "shear_sound_speed_of_a_polycrystal_in_km/s": 2.48, "Debye_mean_of_the_sound_speeds_in_km/s": 2.76, "highest_sound_speed_in_any_direction_in_km/s": 4.72, "lowest_sound_speed_in_any_direction_in_km/s": 2.23, "acoustic_impedance_of_a_polycrystal_in_MRayl": 16.4, "Debye_temperature_from_the_elastic_constants_in_K": 297, "least_lattice_thermal_conductivity_at_300_K_by_Cahill's_model_in_W/(m_K)": 0.64, "lattice_thermal_conductivity_at_300_K_by_Slack's_formula_in_W/(m_K)": null}, "notes_on_the_results": {"notes": ["Sound, from the elastic constants by the DFT code's PBEsol: in a polycrystal 4.51 km/s lengthwise and 2.48 in shear, from a bulk modulus of 44.0 GPa, a shear modulus of 22.5 GPa and a density of 3.64 g/cm³. Its acoustic impedance is 16.4 MRayl.", "The three waves' speeds in km/s are 4.36, 2.68 and 2.23 along a; 4.72, 2.68 and 2.68 along c. Over all directions they range from 2.23 to 4.72.", "Debye temperature: 297 K, from a mean speed of 2.76 km/s, which is over the single crystal's directions and weights the slowest waves most.", "Cahill's model gives 0.64 W/(m K) at 300 K for the conductivity that its lattice would have as a glass, which is roughly the least that it could have.", "In PBEsol it is a metal, whose electrons carry and scatter heat, so Slack's estimate is left out."]}, "run_times": {"this_calculation": ["PBEsol relaxation in a fixed cell for the elastic constants, 4 runs (8 atoms, 1,694 k-points): from 4 s (1 step) to 58 s (4 steps) on 16 vCPUs, summing to 2.0 min."]}}